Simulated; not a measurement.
{"formula": "La8IrZn2", "space_group": "C2/m", "property": "electric field gradients and quadrupole couplings", "method": {"name": "r²SCAN", "program": "dft", "known_error": "These runs use's own PAW data, which differ from the ground state's."}, "notes": ["The gradients are for atoms at rest. Vzz is the tensor's principal value of largest size. A coupling is the size of eQVzz/h, for the isotope's tabulated quadrupole moment Q (Stone, IAEA, INDC(NDS)-0833, 2021). A site's number counts its element's sites in the structure's order.", "Spin–orbit coupling is left out, which can move the gradients at and beside Ir. In our tests it moved some heavy elements' by next to nothing, and Bi's in Bi₂Se₃ by over half."], "caution": "Some of these results are doubtful; see the notes after them.", "structure": {"cell": {"a": 18.628, "b": 5.313, "c": 6.894, "beta": 100}, "sites": [["La", "4i", 0.0876, 0, 0.4262], ["La", "4i", 0.1561, 0, 0.9483], ["La", "4i", 0.2969, 0, 0.6885], ["La", "4i", 0.4711, 0, 0.2061], ["Ir", "2a", 0, 0, 0], ["Zn", "4i", 0.3033, 0, 0.253]], "relaxed_in": "r²SCAN", "starting_structure": "a calculated one from the Alexandria database"}, "values": {"sites": {"La1": {"Vzz_1e21_V_per_m2": -10.0, "asymmetry": 0.5, "isotope": "139La", "quadrupole_coupling_size_MHz": 49.8, "highest_NQR_line_MHz": 10.4}, "La2": {"Vzz_1e21_V_per_m2": 7.63, "asymmetry": 0.06, "isotope": "139La", "quadrupole_coupling_size_MHz": 38.0, "highest_NQR_line_MHz": 8.14}, "La3": {"Vzz_1e21_V_per_m2": 4.94, "asymmetry": 0.96, "isotope": "139La", "quadrupole_coupling_size_MHz": 24.6, "highest_NQR_line_MHz": 4.76}, "La4": {"Vzz_1e21_V_per_m2": 1.37, "asymmetry": 0.06, "isotope": "139La", "quadrupole_coupling_size_MHz": 6.81, "highest_NQR_line_MHz": 1.46}, "Ir": {"Vzz_1e21_V_per_m2": 4.36, "asymmetry": 0.95, "Vzz_axis": "at 14° to its shortest bond (to La)", "isotope": "191Ir", "quadrupole_coupling_size_MHz": 86.1, "highest_NQR_line_MHz": 49.1}, "Zn": {"Vzz_1e21_V_per_m2": -2.85, "asymmetry": 0.26, "isotope": "67Zn", "quadrupole_coupling_size_MHz": 8.41, "highest_NQR_line_MHz": 2.49}}}, "ground_state": {"method": "r²SCAN", "program": "dft", "energy_above_hull_meV_per_atom": 40, "magnetic_order": "none"}, "notes_on_the_results": {"notes": ["By Löwdin's projections in the DFT code, Ir's d orbitals hold 8.05 electrons, and dxy + dx²−y² − (dxz + dyz)/2 − dz² is +0.02, with z along the axis of Vzz. These counts move charge from anions to cations, so they compare only between sites with like neighbours, and to about 0.03 electron. A positive imbalance makes Vzz more positive, but uneven p orbitals, which aren't counted, often outweigh it.", "The gradient at Ir is less sure than the known error says.", "At La1, La2, La3, La4 and Zn, a coarser mesh of k-points may change the gradient by up to a quarter, or by 0.04 × 10²¹ V/m² where it is small.", "Where the asymmetry is near 1, Vzz's sign and axis say little."]}, "run_times": {"this_property": ["r²SCAN single point with electric field gradients (11 atoms, 576 k-points): 2.4 min on 4 vCPUs (Intel Xeon).", "r²SCAN single point with electric field gradients on a coarser k-mesh as a check (11 atoms, 288 k-points): 2.2 min on 4 vCPUs (Intel Xeon).", "r²SCAN single point (11 atoms, 288 k-points): 23 s on 16 vCPUs (AMD EPYC).", "Together these used 25 vCPU-minutes."]}}